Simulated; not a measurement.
{"formula": "La2NiSi2", "space_group": "C2/m", "property": "optical response and colour of a metal", "method": {"name": "r²SCAN", "program": "dft", "known_error": "In our tests on 21 metals, its reflectance near 633 nm missed the measured one by 4 percentage points in the median, but by 19 to 28 in copper, TiN and AuAl₂, and in an earlier test by 38 in VN."}, "notes": ["The spectrum is that of independent particles, without local fields or spin–orbit coupling. The free electrons' damping isn't calculated, but taken as 0.1 eV. The transitions between bands are smeared by 0.1 eV, and their lifetimes, which would smooth peaks and dips, are left out.", "A reflectance is a flat surface's at normal incidence, and the colour is that of its mirror reflection in daylight. They and ε are means over polarisations. The film is free-standing and has that mean ε, and the sunlight is AM1.5G. The sphere is far smaller than the wavelength, and a value for a range is a mean over photon energy.", "r²SCAN misplaces the f levels of La, so the transitions from or to them are unreliable.", "The lowest plasmon is taken as the first energy at which ε₁ rises through zero with an ε₂ under 2, or under 5 if that zero is sharp. The strongest peak of energy loss can lie far higher. Over 8 eV ε₁ often grazes zero, so the plasmon can be many eV wide, and another zero could have counted. Its energy hasn't been tested against measurement."], "structure": {"cell": {"a": 11.128, "b": 4.208, "c": 10.84, "beta": 117.8}, "sites": [["La", "4i", 0.1127, 0, 0.4039], ["La", "4i", 0.2881, 0, 0.8577], ["Ni", "4i", 0.4574, 0, 0.1933], ["Si", "4i", 0.0352, 0, 0.9092], ["Si", "4i", 0.4027, 0, 0.3829]], "relaxed_in": "r²SCAN", "starting_structure": "a calculated one from the Alexandria database"}, "values": {"unscreened_plasma_energy_of_free_electrons_eV": 1.66, "least_unscreened_plasma_energy_over_polarisations_eV": 1.31, "polarisation_of_plasmon_and_onset": "in the direction in which the crystal conducts best", "lowest_plasmon_eV": 13.78, "interband_onset_eV": null, "reflectance_percent": {"450 nm": 45, "550 nm": 45, "633 nm": 47, "650 nm": 47}, "permittivity_at_633_nm": {"ε1": 4.5, "ε2": 16}, "interband_ε2": {"0.5 eV": 45, "0.75 eV": 31, "1 eV": 26, "1.25 eV": 23, "1.5 eV": 19, "2 eV": 16, "3 eV": 13, "5 eV": 9.3}, "colour_CIELAB": {"L*": 73, "a*": 1, "b*": 1, "C*": 1}, "sunlight_absorbed_by_an_opaque_piece_percent": 50, "daylight_through_a_10_nm_film_percent": 29, "width_of_hyperbolic_range_eV": 0.0, "absorption_of_a_small_sphere_in_water_um2_per_um3": {"400 to 700 nm": 15, "700 to 1350 nm": 5.8}, "mean_interband_ε2_from_800_to_2500_nm": 27}, "ground_state": {"method": "r²SCAN", "program": "dft", "energy_above_hull_meV_per_atom": 25, "magnetic_order": "none"}, "notes_on_the_results": {"notes": ["The free electrons' plasma energy is 1.66 eV (1.8 along b, 1.8 at 3° from c and 1.3 nearly perpendicular to the bc plane). The plasmon is given for light polarised in the direction in which the crystal conducts best. That polarisation's ε₁ first rises through zero at 0.55 eV, but with an ε₂ of 39 that is too damped to count as a plasmon. The lowest zero that is sharp, or has little loss, is the plasmon at 13.78 eV.", "For light polarised in the direction in which the crystal conducts best, the ε₂ of the transitions between bands is already over 1 at 0.3 eV, the lowest energy that is looked at, so no onset is given. A clear window, in which it stays under 1 just above the plasmon, is looked for only where the plasmon lies under 5 eV.", "At 633 nm, depending on the polarisation, the reflectance runs from 45 to 50%, a contrast of 6 points by the unrounded values.", "The absorption of a small sphere of it in water has no strong, clear peak between 0.5 and 5 eV, but rises to 53 μm² per μm³ by 5 eV. The sphere's plasmon needs ε₁ near −3.5 and a small ε₂.", "From 3.08 eV to 3.95 eV, ε₁ is negative for one polarisation and positive for another, and that is the widest of several such stretches. But to count as hyperbolic it has to be larger in size than ε₂ in both, and no such range is 0.05 eV wide. Within that stretch it comes nearest at 3.40 eV, where ε is −1.7 + 11i at 23° from c and 2.3 + 12i at 51° from a."]}, "run_times": {"this_property": ["r²SCAN single point with independent-particle optics (10 atoms, 288 k-points, 144-point k-mesh for the optics, 171 bands, k·p interpolation between the k-points): 38 s on 16 vCPUs (AMD EPYC)."]}}